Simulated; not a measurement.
{"formula": "Y2HfCo9", "space_group": "R-3m", "property": "Bader charges", "method": {"name": "r²SCAN, with Bader's analysis of the density", "program": "our DFT code", "known_error": "In our tests on over 100 crystals, our DFT code's and VASP's mean charges of an element differed by 0.01 e in the median, and by about 0.3 e at most, in perchlorates, where our DFT code's match a calculation with all the electrons."}, "notes": ["Sites are numbered by element in the order of the structure's list, and are given only where an element's atoms differ by 0.05 e or more.", "A Bader charge is not an oxidation state: in a salt it's usually smaller, and in an alloy it also counts how the atoms share the space.", "Our own script averages the atoms' charges, and gives any maximum of the density on a bond between two like atoms of a non-metal or metalloid to those atoms.", "Electrons between the atoms, as in an electride, count as an atom's unless the density has a maximum there.", "The values leave out spin–orbit coupling.", "The remaining notes are on the crystal's structure and ground state.", "r²SCAN puts the magnetic metals Cr, Fe and Co too low in energy beside many of their compounds, so one that has been made can seem unstable, most of all where that element is among its competing phases.", "r²SCAN can give a metal moments that are too large, or that the real one lacks, and can choose the wrong order."], "structure": {"cell": {"a": 4.899, "c": 24.362}, "sites": [["Y", "6c", 0, 0, 0.1407], ["Hf", "3a", 0, 0, 0], ["Co", "3b", 0, 0, 0.5], ["Co", "6c", 0, 0, 0.3294], ["Co", "18h", 0.1711, 0.8289, 0.2537]], "relaxed_in": "r²SCAN", "starting_structure": "a calculated one from the Alexandria database"}, "values": {"mean_charges_e": {"Y": 1.48, "Hf": 1.62, "Co": -0.51}, "charges_of_unlike_sites_e": {"Co1": -0.73, "Co2": -0.41, "Co3": -0.5}, "mean_basin_volumes_Å3": {"Y": 14.1, "Hf": 14.7, "Co": 14.0}}, "ground_state": {"method": "r²SCAN", "program": "our DFT code", "energy_above_hull_meV_per_atom": 99, "magnetic_order": "ferromagnetic"}, "run_times": {"this_property": ["Our DFT code, r²SCAN single point with Bader charges (12 atoms, 500 k-points, spin-polarised): 39 s on 16 vCPUs (AMD EPYC)."]}}